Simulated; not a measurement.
{"formula": "KRu2P2", "space_group": "I4/mmm", "property": "optical response and colour of a metal", "method": {"name": "r²SCAN", "program": "dft", "known_error": "In our tests on 21 metals, its reflectance near 633 nm missed the measured one by 4 percentage points in the median, but by 19 to 28 in copper, TiN and AuAl₂, and in an earlier test by 38 in VN."}, "notes": ["The spectrum is that of independent particles, without local fields or spin–orbit coupling. The free electrons' damping isn't calculated, but taken as 0.1 eV. The transitions between bands are smeared by 0.1 eV, and their lifetimes, which would smooth peaks and dips, are left out.", "A reflectance is a flat surface's at normal incidence, and the colour is that of its mirror reflection in daylight. They and ε are means over polarisations. The film is free-standing and has that mean ε, and the sunlight is AM1.5G. The sphere is far smaller than the wavelength, and a value for a range is a mean over photon energy. The dip is the lowest clear local minimum from 390 to 750 nm, and its place is only rough.", "The lowest plasmon is taken as the first energy at which ε₁ rises through zero with an ε₂ under 2, or under 5 if that zero is sharp. The strongest peak of energy loss can lie far higher. Over 8 eV ε₁ often grazes zero, so the plasmon can be many eV wide, and another zero could have counted. Its energy hasn't been tested against measurement."], "values": {"unscreened_plasma_energy_of_free_electrons_eV": 3.54, "least_unscreened_plasma_energy_over_polarisations_eV": 2.38, "polarisation_of_plasmon_and_onset": "across c", "lowest_plasmon_eV": 15.59, "interband_onset_eV": null, "reflectance_percent": {"450 nm": 39, "550 nm": 33, "633 nm": 29, "650 nm": 29}, "permittivity_at_633_nm": {"ε1": 7.2, "ε2": 7.1}, "dip_in_reflectance": {"wavelength_nm": 670, "reflectance_percent": 28}, "interband_ε2": {"0.5 eV": 2.0, "0.75 eV": 4.8, "1 eV": 7.5, "1.25 eV": 10, "1.5 eV": 9.4, "2 eV": 7.3, "3 eV": 12, "5 eV": 6.6}, "colour_CIELAB": {"L*": 64, "a*": -1, "b*": -7, "C*": 7}, "sunlight_absorbed_by_an_opaque_piece_percent": 63, "daylight_through_a_10_nm_film_percent": 42, "width_of_hyperbolic_range_eV": 0.0, "absorption_of_a_small_sphere_in_water_um2_per_um3": {"400 to 700 nm": 12, "700 to 1350 nm": 8.2}, "mean_interband_ε2_from_800_to_2500_nm": 7.2}, "structure": {"cell": {"a": 4.02, "c": 12.522}, "sites": [["K", "2a", 0, 0, 0], ["Ru", "4d", 0, 0.5, 0.25], ["P", "4e", 0, 0, 0.3388]], "relaxed_in": "r²SCAN", "starting_structure": "a calculated one from the Materials Project"}, "ground_state": {"method": "r²SCAN", "program": "dft", "energy_above_hull_meV_per_atom": 0, "magnetic_order": "none"}, "notes_on_the_results": {"notes": ["The free electrons' plasma energy is 3.54 eV (4.0 across c and 2.4 along c). The plasmon is given for light polarised across c, where the crystal conducts best. That polarisation's ε₁ first rises through zero at 0.91 eV, but with an ε₂ of 12 that is too damped to count as a plasmon. The lowest zero that is sharp, or has little loss, is the plasmon at 15.59 eV. By axis, the lowest plasmons are: none under 8 eV (a zero at 0.91 eV is too damped) across c and 0.81 eV along c.", "Up to 8 eV, the mean ε₂ of the transitions between bands has local peaks of 10 at 1.3 eV, 13 at 2.8 eV, 8.1 at 4.8 eV and 5.0 at 6.8 eV. For light polarised across c, the ε₂ of the transitions between bands is already over 1 at 0.3 eV, the lowest energy that is looked at, so no onset is given. A clear window, in which it stays under 1 just above the plasmon, is looked for only where the plasmon lies under 5 eV.", "At 633 nm, by axis, ε is 8.8 + 9.2i across c and 4.0 + 3.0i along c. Depending on the polarisation, it reflects 35% across c and 17% along c, a contrast of 18 points.", "Between 0.5 and 5 eV, a small sphere of it in water absorbs with its most prominent peak at 4.16 eV, where its cross-section for each volume is 42 μm² per μm³ and ε is −0.81 + 6.8i for the polarisation that absorbs most. The sphere's plasmon needs ε₁ near −3.5 and a small ε₂.", "From 4.79 eV to 6.90 eV, ε₁ is negative for one polarisation and positive for another, and that is the widest of several such stretches. But to count as hyperbolic it has to be larger in size than ε₂ in both, and no such range is 0.05 eV wide. Within that stretch it comes nearest at 5.60 eV, where ε is −3.1 + 4.5i across c and 6.3 + 2.3i along c."]}, "run_times": {"this_property": ["r²SCAN single point with independent-particle optics (5 atoms, 576 k-points, 68 bands, k·p interpolation between the k-points): 36 s on 4 vCPUs (Intel Xeon)."]}}